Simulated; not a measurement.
{"formula": "Cs2AgSnBr5", "space_group": "Cmc2_1", "property": "Mössbauer parameters", "of": {"nucleus": "119Sn"}, "method": {"name": "r²SCAN+rVV10", "program": "dft", "known_error": "In our tests its isomer shifts missed 27 measured ones by 0.12 mm/s on average, and its splittings were typically a quarter off, and too large for tin(II)."}, "notes": ["The parameters are for atoms at rest. Velocities are for the γ ray of 23.87 keV. The splitting has the sign of eQVzz, for the excited level's tabulated quadrupole moment Q of −132 mb (Stone, IAEA, INDC(NDS)-0833, 2021).", "The isomer shift is against CaSnO₃ or SnO₂, from the density at the nucleus by a straight line that is fitted to the measured shifts of 27 sites. How well it ranks similar crystals hasn't been tested.", "Spin–orbit coupling is left out, which can move the gradients at and beside Sn. In our tests it moved some heavy elements' by next to nothing, and Bi's in Bi₂Se₃ by over half.", "The remaining notes are on the crystal's structure and ground state.", "r²SCAN+rVV10 puts Cu's and Ag's filled d levels too high, so such a compound's gap is typically 1 to 2 eV too narrow, and can close."], "values": {"sites": {"Sn": {"isomer_shift_mm_per_s": 4.16, "quadrupole_splitting_mm_per_s": 0.62, "Vzz_1e21_V_per_m2": -7.3, "asymmetry": 0.41, "Vzz_axis": "along b (towards a neighbouring Br)"}}}, "structure": {"cell": {"a": 4.547, "b": 20.302, "c": 14.141}, "sites": [["Cs", "4a", 0, 0.1099, 0], ["Cs", "4a", 0, 0.1283, 0.3823], ["Ag", "4a", 0, 0.4427, 0.2308], ["Sn", "4a", 0, 0.2053, 0.6781], ["Br", "4a", 0, 0.0509, 0.6315], ["Br", "4a", 0, 0.2859, 0.041], ["Br", "4a", 0, 0.3071, 0.3223], ["Br", "4a", 0, 0.342, 0.6889], ["Br", "4a", 0, 0.4996, 0.3972]], "relaxed_in": "r²SCAN+rVV10", "starting_structure": "a calculated one from the Alexandria database"}, "ground_state": {"method": "r²SCAN+rVV10", "program": "dft", "energy_above_hull_meV_per_atom": 45, "magnetic_order": "none"}, "notes_on_the_results": {"notes": ["By Löwdin's projections, Sn's valence shell holds 1.95 s and 1.45 p electrons, of which the p orbital along the axis of Vzz holds 0.52 electrons, and the two across it 0.46 each on average. These counts move charge from anions to cations, so they compare only between sites with like neighbours, and to about 0.03 electron. In our tests an imbalance of under 0.2 electron followed the gradient poorly. In a few test crystals an s electron was worth about +3.6 mm/s of shift, and a p electron −0.4."]}, "run_times": {"this_property": ["r²SCAN+rVV10 single point with electric field gradients (18 atoms, 81 k-points): 33 s on 16 vCPUs (Intel Xeon).", "r²SCAN+rVV10 single point (18 atoms, 81 k-points): 35 s on 16 vCPUs (Intel Xeon).", "Together these used 18 vCPU-minutes."]}}